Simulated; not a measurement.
{"formula": "Y3CuGeS7", "space_group": "P6_3", "property": "band gap's change with temperature", "method": {"name": "the non-adiabatic theory of Allen, Heine and Cardona, with r²SCAN's electrons and harmonic phonons from displaced atoms in a supercell, and a learned potential's thermal expansion", "program": "VASP 6.6.1, with our DFT code for the Born charges, the electronic permittivity and the expansion's effect on the gap; UPET 0.3.1 for the learned potentials; phonopy 4.13.0 to test the phonons; and our own scripts for the force constants, the longest polar waves, Fröhlich's estimate and the expansion", "known_error": "In our tests on tetrahedral group IV, III–V and II–VI semiconductors, 12 slopes near 300 K were typically 12% off measurement, mostly too gentle, and 15 zero-point shifts 40% off (most against the values in Miglio et al., arXiv:2011.12765), mostly too large in size, but other crystals may err far more: in LiH the method missed nearly all of the gap's measured fall from 0 to 300 K."}, "notes": ["Each shift, and each change of the cell, is from the static crystal, whose atoms are at rest. A band edge's shift is positive upward in energy. The edges' wave vectors are the ground state's, and a real or warm crystal may order its valleys otherwise. Excitons, spin–orbit coupling and the phonons' anharmonicity are left out.", "The thermal expansion is by the quasi-harmonic approximation to first order, in the learned potential PET-OMAD, on a structure that the potential relaxed and DFT didn't. Its strains are put on the cell that is given, and DFT gives their effect on the gap.", "Such potentials' expansions are typically 10 to 20% off measurement, and sometimes far more, and they often err on which axis expands more.", "The phonons were calculated in one supercell, of 48 atoms and with one wave vector for its electrons, and interpolated to a mesh of 8×8×12, with a correction for longer polar waves.", "A broadening of the levels by 20 meV leaves the polar phonons' part of the slope unsure by about 20%, and usually too steep.", "The interpolation has the atoms' dipoles but not their quadrupoles, which overstates the piezoelectric coupling to sound, and can steepen the gap's fall by a few hundredths of a meV/K.", "The real gap of some compounds of Cu widens with warming. If this is such a crystal, even the slope's sign may be wrong. After our tests, and with our DFT code, this method gave PbTe +0.03 meV/K in all and −0.08 at a fixed lattice, against a measured +0.3 to +0.5 (quoted in arXiv:1809.02643).", "Fröhlich's binding, αħω, is what the field of the polar phonons alone would give a carrier at its band edge, and is only for comparison. Its mass is the square of the mean of √m over directions and over the edge's bands, a polar phonon's energy from the edge.", "A band edge's k is in the reciprocal vectors of the cell that is given.", "The gap at 300 K is the ground state's gap plus the shift, so it has that gap's error.", "The remaining notes are on the crystal's structure and ground state.", "r²SCAN puts Cu's and Ag's filled d levels too high, so such a compound's gap is typically 0.6 to 1.1 eV too narrow, and can close."], "values": {"slope_at_300_K_meV_per_K": -0.79, "zero_point_shift_meV": -180, "shift_at_300_K_meV": -330, "change_from_0_to_300_K_meV": -150, "band_gap_at_300_K_in_r²SCAN_eV": 1.8, "by_vibrations_at_a_fixed_lattice": {"slope_at_300_K_meV_per_K": -0.73, "zero_point_shift_meV": -177, "shift_at_300_K_meV": -313}, "by_thermal_expansion": {"slope_at_300_K_meV_per_K": -0.06, "zero_point_shift_meV": -3, "shift_at_300_K_meV": -17}, "valence_edge_at_a_fixed_lattice": {"at": "a point near k = (0, 0, 0.31)", "slope_at_300_K_meV_per_K": 0.26, "zero_point_shift_meV": 68, "shift_at_300_K_meV": 115}, "conduction_edge_at_a_fixed_lattice": {"at": "a point near k = (0, 0, 0.34)", "slope_at_300_K_meV_per_K": -0.47, "zero_point_shift_meV": -109, "shift_at_300_K_meV": -197}, "frohlich_coupling": {"hole": 1.7, "electron": 1.3}, "frohlich_binding_meV": {"hole": 56, "electron": 45}, "frohlich_mass_m_e": {"hole": 1.1, "electron": 0.74}, "mean_electronic_permittivity": 7.1, "mean_static_permittivity": 15.2, "mean_polar_phonon_meV": 34, "mean_phonon_meV": 26, "rms_displacement_along_one_axis_pm": {"S": {"0 K": 5.1, "300 K": 8.9}, "Cu": {"0 K": 5.0, "300 K": 11.0}, "Ge": {"0 K": 4.0, "300 K": 8.1}, "Y": {"0 K": 4.1, "300 K": 9.1}}, "volume_change_in_a_learned_potential_percent": {"0 K": 0.52, "300 K": 1.2}, "axes_change_at_300_K_in_a_learned_potential_percent": {"a": 0.18, "c": 0.84}}, "measured": ["Measured: band gap 2.12 eV (hexagonal, approximate).", "Measured: band gap 2.12 eV (hexagonal, approximate value)."], "structure": {"cell": {"a": 9.844, "c": 5.855}, "sites": [["Y", "6c", 0.1359, 0.3582, 0], ["Cu", "2a", 0, 0, 0.0673], ["Ge", "2b", "1/3", "2/3", 0.4185], ["S", "2b", "1/3", "2/3", 0.7929], ["S", "6c", 0.0987, 0.577, 0.2593], ["S", "6c", 0.1013, 0.2581, 0.5462]], "relaxed_in": "r²SCAN", "starting_structure": "a calculated one from the Materials Project"}, "ground_state": {"method": "r²SCAN", "program": "our DFT code", "energy_above_hull_meV_per_atom": 0, "band_gap_eV": 2.13, "magnetic_order": "none"}, "notes_on_the_results": {"notes": ["A second learned potential, PET-MAD, gives its own expansion, likewise of a structure that it relaxed, which moves the gap by +8 meV at 0 K and +2 meV at 300 K, with a slope of −0.007 meV/K.", "Halving that mesh moves the shifts at 0 and 300 K by 18 and 2 meV, and the slope by 0.09 meV/K.", "In VASP's runs for the vibrations, the gap between the wave vectors of the ground state's edges is 2.14 eV before any shift."]}, "run_times": {"this_property": ["Our DFT code, r²SCAN single point (24 atoms, 45 k-points): 20 s on 4 vCPUs (AMD EPYC).", "Our DFT code, r²SCAN single point, 7 runs (24 atoms, 112 k-points): 10 to 13 s each on 16 vCPUs (AMD EPYC), summing to 81 s.", "Our DFT code, r²SCAN DFPT permittivity and Born charges with their ground state (24 atoms, 45 k-points, further k-points of its own for the field's response): 34 s on 16 vCPUs (AMD EPYC).", "The learned potential PET-OMAD, relaxation, and quasi-harmonic phonons in supercells (24-atom unit cell): 4.2 min on 4 vCPUs (AMD EPYC).", "Our DFT code, r²SCAN single point with band energies, 7 runs (24 atoms, 36 k-points, bands at 35 k-points): 13 to 19 s each on 16 vCPUs (AMD EPYC), summing to 1.9 min.", "The learned potential PET-MAD, relaxation, and quasi-harmonic phonons in supercells (24-atom unit cell): 5.6 min on 4 vCPUs (AMD EPYC).", "Our DFT code, r²SCAN single point with band energies, 2 runs (24 atoms, 36 k-points, bands at 1 k-point): 27 to 28 s each on 4 vCPUs (AMD EPYC).", "Our DFT code, r²SCAN single point with band energies, 3 runs (24 atoms, 36 k-points): from 14 s (bands at 15 k-points) to 18 s (bands at 19 k-points) on 16 vCPUs (AMD EPYC), summing to 48 s."]}}